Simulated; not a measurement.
{"formula": "Na2Cu2ZrS4", "space_group": "C2/m", "property": "point defect", "of": {"defect": "Mg on Cu's site"}, "method": {"name": "HSE06 supercell at one k-point, with the atoms held where r²SCAN left them after a search in PBEsol, and corrected for its size", "program": "VASP 6.6.1, with our DFT code for the band gap and the permittivities, and pydefect 0.10.1 for the correction"}, "notes": ["Only the nearest neighbours are listed, so longer bonds may be left out.", "The remaining notes are on the crystal's structure and ground state.", "r²SCAN puts Cu's and Ag's filled d levels too high, so such a compound's gap is typically 0.6 to 1.1 eV too narrow, and can close."], "caution": "Some of these results are doubtful; see the notes after them.", "values": {"host_band_gap_eV": 0.73, "stable_charges": [1, 0], "further_charges_may_be_stable": true, "transition_levels": [{"charges": "+1/0", "above_valence_band_eV": null, "below_conduction_band_eV": null}]}, "structure": {"cell": {"a": 13.676, "b": 3.728, "c": 7.068, "beta": 112.45}, "sites": [["Na", "4i", 0.138, 0, 0.5591], ["Cu", "4i", 0.32, 0, 0.0116], ["Zr", "2a", 0, 0, 0], ["S", "4i", 0.2045, 0, 0.2008], ["S", "4i", 0.4891, 0, 0.2469]], "relaxed_in": "r²SCAN", "starting_structure": "a calculated one from the Materials Project"}, "ground_state": {"method": "r²SCAN", "program": "our DFT code", "energy_above_hull_meV_per_atom": 1, "magnetic_order": "none"}, "notes_on_the_results": {"notes": ["Charges from +1 to −1 were calculated, in a supercell of 54 atoms whose images lie 9.5 Å apart. There, at one mean-value k-point, away from Γ, VASP relaxed ten defect structures with PBEsol, and then, with r²SCAN, the best at each charge that the defect held. A relaxation stops, often at its first step in the second functional, once it is predicted to gain under 4 meV more in the first or 8 meV in the second, and that gain is counted. One that runs out of steps may have up to 50 meV left. The size correction (after Kumagai and Oba) uses a static permittivity of 12 to 33 by axis, from our DFT code's perturbation theory with r²SCAN. That functional gives this crystal a direct gap of only 0.11 eV, so the permittivity is a rough one, from a coarse k-mesh that avoids the points of high symmetry.", "VASP then ran HSE06 on two of the defect's structures and on the perfect cell, with the atoms held. Those are the states that were stable in r²SCAN or might become so, and the hybrid hasn't tested any other charge. The valence-band top is the perfect cell's highest level, moved by r²SCAN's step from its k-point to the true top, and the gap of 0.7 eV is HSE06's by our DFT code.", "As the Fermi level rises through the gap, the defect's charge goes from +1 to 0. (+1/0) isn't settled: at a charge of 0, not every starting structure settled in the search for a distortion that traps its electron. It isn't known whether the defect can turn negative.", "Counting from the valence-band top, the study from r²SCAN's energies, in the same gap, has (+1/0) not settled.", "At a charge of +1, it has 4 S at 2.36 to 2.40 Å and 2 Cu at 2.70 Å, where Cu had 4 S at 2.27 to 2.43 Å and 2 Cu at 2.63 Å.", "In HSE06 some of the charge is in a band at a charge of 0, so that state is left out.", "At a charge of −1 the extra electrons spread widely from each of the search's usual starting structures that settled in PBEsol, whose conduction band lies too low. So four distorted starting structures were relaxed again at a k-point where that band lies 0.75 eV higher. None gave a settled structure with those electrons localised in the gap. A DX centre isn't ruled out.", "These further numbers aren't settled. A state at a charge of 0 isn't counted, since some of the charge is in a band. If it is counted, then by HSE06's own states, at +1 and 0, (+1/0) lies 0.02 eV inside the conduction band. The energy of so spread an electron depends on the cell. At its one k-point, the perfect crystal's lowest empty level lies 0.23 eV above the conduction-band bottom, and the electron gains up to 0.13 eV by exchange with itself."], "on_the_method": {"known_error": "Twenty donors' levels were 0.13 eV from measured ones on average, but the eight deeper than 0.1 eV were 0.3 off and the worst 1.2."}}, "run_times": {"this_property": ["Our DFT code, r²SCAN single point (9 atoms, 60 k-points): 8 s on 4 vCPUs (Intel Xeon).", "Our DFT code, HSE06 single point with band energies, 2 runs (9 atoms, 108 k-points): 36 s (bands at 1 k-point) and 93 s (bands at 5 k-points) on 16 vCPUs.", "Our DFT code, HSE06 single point (9 atoms, 108 k-points): 43 s on 16 vCPUs (Intel Xeon).", "Our DFT code, r²SCAN single point with band energies (9 atoms, 108 k-points, bands at 4 k-points): 11 s on 4 vCPUs (Intel Xeon).", "Our DFT code, r²SCAN DFPT permittivity and Born charges with their ground state (9 atoms, 60 k-points): 48 s on 16 vCPUs (AMD EPYC).", "Our DFT code, r²SCAN DFPT Γ-point phonons with their ground state (9 atoms, 60 k-points): 7.0 min on 16 vCPUs (Intel Xeon).", "pydefect, finite-size charge corrections, 10 runs: 2 to 4 s each on 4 vCPUs, summing to 30 s.", "Its runs, timed or not, include those on the perfect crystal, and the semilocal search for the defect's structures."]}}